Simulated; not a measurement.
{"formula": "Ti5Zn6In", "space_group": "Immm", "property": "electric field gradients and quadrupole couplings", "method": {"name": "r²SCAN", "program": "dft", "known_error": "In our tests on 74 crystals, none a known magnet or with a U, 83 quadrupole couplings lay typically 10% from the measured ones, but small ones can be far off, and in four salts with nearly degenerate d orbitals Fe's Mössbauer splittings were mostly 1.6 to 3 times too large."}, "notes": ["The gradients are for atoms at rest. Vzz is the tensor's principal value of largest size. A coupling is the size of eQVzz/h, for the isotope's tabulated quadrupole moment Q (Stone, IAEA, INDC(NDS)-0833, 2021). A site's number counts its element's sites in the structure's order.", "Spin–orbit coupling is left out, which can move the gradients at and beside In. In our tests it moved some heavy elements' by next to nothing, and Bi's in Bi₂Se₃ by over half.", "The gradients are those of the magnetic state, whose order, uneven filling of the orbitals or slight distortion can give a site a gradient or an asymmetry that the structure's symmetry forbids. Where it makes a site's atoms differ, the largest is given. An NQR line leaves out the hyperfine field of that order, which would split it.", "The remaining notes are on the crystal's structure and ground state.", "r²SCAN can give a metal moments that are too large, or that the real one lacks, and can choose the wrong order."], "values": {"sites": {"Ti1": {"Vzz_1e21_V_per_m2": 3.02, "asymmetry": 0.16, "isotope": "49Ti", "quadrupole_coupling_size_MHz": 18.0, "highest_NQR_line_MHz": 3.86}, "Ti2": {"Vzz_1e21_V_per_m2": 1.18, "asymmetry": 0.15, "isotope": "49Ti", "quadrupole_coupling_size_MHz": 7.04, "highest_NQR_line_MHz": 1.51}, "Ti3": {"Vzz_1e21_V_per_m2": 1.93, "asymmetry": 0.47, "isotope": "49Ti", "quadrupole_coupling_size_MHz": 11.5, "highest_NQR_line_MHz": 2.41}, "Zn1": {"Vzz_1e21_V_per_m2": 3.73, "asymmetry": 0.12, "isotope": "67Zn", "quadrupole_coupling_size_MHz": 11.0, "highest_NQR_line_MHz": 3.3}, "Zn2": {"Vzz_1e21_V_per_m2": -4.47, "asymmetry": 0.76, "isotope": "67Zn", "quadrupole_coupling_size_MHz": 13.2, "highest_NQR_line_MHz": 3.63}, "In": {"Vzz_1e21_V_per_m2": 11.2, "asymmetry": 0.62, "Vzz_axis": "along b", "isotope": "115In", "quadrupole_coupling_size_MHz": 209, "highest_NQR_line_MHz": 33.7}}}, "structure": {"cell": {"a": 4.019, "b": 7.752, "c": 12.197}, "sites": [["Ti", "2a", 0, 0, 0], ["Ti", "4i", 0, 0, 0.328], ["Ti", "4j", 0.5, 0, 0.1637], ["Zn", "4h", 0, 0.2543, 0.5], ["Zn", "8l", 0, 0.2481, 0.1704], ["In", "2d", 0.5, 0, 0.5]], "relaxed_in": "r²SCAN", "starting_structure": "a calculated one from the Alexandria database"}, "ground_state": {"method": "r²SCAN", "program": "dft", "energy_above_hull_meV_per_atom": 77, "magnetic_order": "antiferromagnetic"}, "notes_on_the_results": {"notes": ["By Löwdin's projections, In's p orbital along the axis of Vzz holds 1.03 electrons, and the two across it 1.10 each on average. These counts move charge from anions to cations, so they compare only between sites with like neighbours, and to about 0.03 electron. In our tests an imbalance of under 0.2 electron followed the gradient poorly.", "At Ti1, Ti2, Ti3, Zn1 and Zn2, a coarser mesh of k-points may change the gradient by up to a quarter, or by 0.04 × 10²¹ V/m² where it is small."]}, "run_times": {"this_property": ["r²SCAN single point with electric field gradients, 2 runs (24 atoms, spin-polarised): 62 s (240 k-points) and 1.9 min (520 k-points) on 16 vCPUs (AMD EPYC).", "r²SCAN single point (24 atoms, 270 k-points, spin-polarised): 1.7 min on 16 vCPUs (AMD EPYC).", "Together these used 75 vCPU-minutes."]}}